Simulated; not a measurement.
{"formula": "CoBe5", "space_group": "F-43m", "property": "surface energy and work function", "of": {"face": "(1 0 0)", "terminations": ["half a plane of Be, with 2 Be at 0.72 Å beneath it as cut", "half a plane of Be, with 2 Be at 0.72 Å beneath it as cut"]}, "method": {"name": "r²SCAN on a slab", "program": "dft", "known_error": "In our r²SCAN tests on four faces of Fe and Ni, work functions were 0.25 to 1.0 eV too low, and Fe's mean surface energy matched measurement; other magnets' are untested."}, "notes": ["The slab was started in the crystal's magnetic order, and no other was tried at the face.", "The surface stress is rough: in our test on one face of a metal, it went from 0.8 to 1.9 N/m with the mesh and the thickness.", "The cut leaves half of one plane on each side, and a face that ends in a whole plane can have very different values.", "The cut breaks 60.2 Be–Be (2.03 to 2.39 Å) and 36.1 Co–Be (2.39 to 2.50 Å) bonds per nm², for the two new faces together.", "The slab's two sides end in the same planes, but their atoms may lie differently, so its energy and stress are their means, and any pair of numbers has one for each.", "The slab is bare and stoichiometric. A learned potential (PET-OMat) chose its cut and starting positions, from which r²SCAN relaxed it, with its middle held. A reconstruction may have been missed, and no other thickness was tried.", "The remaining notes are on the crystal's structure and ground state.", "r²SCAN puts the magnetic metals Cr, Fe and Co too low in energy beside many of their compounds, so one that has been made can seem unstable, most of all where that element is among its competing phases."], "caution": "Some of these results are doubtful; see the notes after them.", "values": {"mean_surface_energy_J_per_m2": 2.62, "work_function_eV": [4.85, 4.61], "mean_tensile_surface_stress_averaged_over_directions_N_per_m": -0.7, "outer_atoms_move_out_from_slab_middle_A": [{"Be": -0.43}, {"Be": -0.5}]}, "structure": {"cell": {"a": 5.763}, "sites": [["Co", "4a", 0, 0, 0], ["Be", "4c", 0.25, 0.25, 0.25], ["Be", "16e", 0.6257, 0.6257, 0.6257]], "relaxed_in": "r²SCAN", "starting_structure": "a calculated one from the Materials Project", "slab": {"atoms": 48, "thickness_A": 11.5, "surface_cell": {"a": 4.07, "b": 8.15, "gamma": 90.0}}}, "ground_state": {"method": "r²SCAN", "program": "dft", "energy_above_hull_meV_per_atom": 10, "magnetic_order": "ferromagnetic", "kind_of_order_is_decided_in_this_method": false}, "notes_on_the_results": {"notes": ["Those differ slightly, which adds to the error of any difference between the runs, and can by itself fail a check.", "Another cut of this face gives 2.62 J/m², as the mean of its two sides.", "Another cut of this face gives 2.66 J/m².", "The remaining notes are on the crystal's structure and ground state.", "The magnetic order is undecided, since the lowest states are too close to rank with confidence. DFT often gives a metal weak moments that the real one lacks, so this one's may not be real."]}, "run_times": {"this_property": ["The learned potential PET-OMat, first guess at the structure, which DFT may not use (6 atoms): 7 s on 4 vCPUs (AMD EPYC).", "The learned potential PET-OMat, screening and relaxations of candidate slabs, 3 runs (at most 96 atoms): from 64 s (1 face) to 3.7 min (7 faces) on 16 vCPUs (AMD EPYC), summing to 6.0 min.", "r²SCAN relaxation in a fixed cell, 5 runs (spin-polarised, cell with vacuum): from 28 s (24 atoms, 81 k-points, 5 steps) to 57 s (48 atoms, 45 k-points, 5 steps) on 16 vCPUs (AMD EPYC), summing to 3.2 min.", "r²SCAN single point, 8 runs (spin-polarised): from 20 s (24 atoms, 196 k-points, cell with vacuum) to 76 s (48 atoms, 98 k-points, cell with vacuum) on 16 vCPUs (AMD EPYC), summing to 7.0 min.", "r²SCAN single point, 3 runs (6 atoms, spin-polarised): from 80 s (3,920 k-points) to 2.8 min (4,480 k-points) on 4 vCPUs (Intel Xeon), summing to 5.6 min.", "r²SCAN relaxation in a fixed cell (30 atoms, 63 k-points, spin-polarised, cell with vacuum, 5 steps): 4.0 min on 16 vCPUs (AMD EPYC).", "Together these used 5.7 vCPU-hours.", "These runs were for 6 cuts of its faces together."]}}